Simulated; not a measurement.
{"formula": "La3YTi4O14", "space_group": "R-3m", "property": "dielectric response", "method": {"name": "r²SCAN perturbation theory, at 0 K", "program": "dft", "known_error": "In our tests against measurements, in r²SCAN, electronic permittivities over 5, in transition metals' compounds, were typically 16% too high (12 crystals)."}, "notes": ["The indices and the reflectance, at normal incidence, hold well below the gap and above the vibrations, and the polarisability is by Clausius and Mossotti's relation.", "Tensors have x along a and y in the plane of a and b, and a Born tensor is that of the atom at its site's listed position, with a row for each direction of the field. An element's sites are numbered in the structure's order.", "The listed frequencies are harmonic, at Γ and transverse, with each degenerate set given once, and a negative one is imaginary. Stability away from Γ wasn't calculated.", "The remaining notes are on the crystal's structure and ground state.", "In a wide-gap oxide of Ti, V, Nb, Ta, Mo or W, the gap in r²SCAN is typically 0 to 15% below the measured edge of absorption, by our tests."], "caution": "Some of these results are doubtful; see the notes after them.", "values": {"static_permittivity": null, "electronic_permittivity": 5.54, "ionic_permittivity": null, "refractive_index": 2.35, "principal_refractive_indices": [2.353, 2.353, 2.353], "birefringence": 0.0, "reflectance_below_the_gap": 0.163, "electronic_polarisability_Å3_per_formula_unit": 39.8, "static_permittivity_tensor": null, "electronic_permittivity_tensor": [[5.54, 0, 0], [0, 5.54, 0], [0, 0, 5.54]], "born_charges_e": [{"site": "La", "mean": 4.14, "tensor": [[4.01, 0, 0], [0, 4.33, -0.21], [0, -0.19, 4.09]]}, {"site": "Y", "mean": 3.98, "tensor": [[3.82, 0, 0], [0, 3.82, 0], [0, 0, 4.31]]}, {"site": "Ti1", "mean": 6.49, "tensor": [[6.51, 0, 0], [0, 6.51, 0], [0, 0, 6.43]]}, {"site": "Ti2", "mean": 6.51, "tensor": [[6.51, 0, 0], [0, 6.52, -0.02], [0, 0.02, 6.49]]}, {"site": "O1", "mean": -2.82}, {"site": "O2", "mean": -3.08, "tensor": [[-2.94, 0.61, 0.96], [0.61, -2.24, -0.56], [0.97, -0.56, -4.05]]}, {"site": "O3", "mean": -3.05, "tensor": [[-2.85, -1.18, -0.23], [-1.18, -4.22, 0.13], [-0.25, 0.14, -2.09]]}], "infrared_active_frequencies_cm-1": [-85, -73, -35, 11, 80, 122, 144, 153, 166, 200, 230, 270, 273, 287, 338, 338, 350, 399, 427, 448, 463, 503, 506, 512], "permittivity_that_each_adds": null, "other_optical_frequencies_cm-1": [-86, 57, 246, 283, 287, 304, 311, 314, 425, 425, 484, 492, 500, 524, 548, 594, 734, 735], "highest_polar_longitudinal_frequency_cm-1": 695}, "structure": {"cell": {"a": 7.314, "c": 17.926}, "sites": [["La", "9d", 0.5, 0, 0.5], ["Y", "3a", 0, 0, 0], ["Ti", "3b", 0, 0, 0.5], ["Ti", "9e", 0.5, 0, 0], ["O", "6c", 0, 0, 0.1188], ["O", "18h", 0.1321, 0.8679, 0.441], ["O", "18h", 0.134, 0.866, 0.6902]], "relaxed_in": "r²SCAN", "starting_structure": "a calculated one from the Materials Project"}, "ground_state": {"method": "r²SCAN", "program": "dft", "energy_above_hull_meV_per_atom": 50, "magnetic_order": "none"}, "notes_on_the_results": {"notes": ["The static permittivity is too unsure to count as a result. A vibration at Γ is imaginary, at 86i cm⁻¹, so in r²SCAN the crystal would distort, unless zero-point motion or heat holds it. The ions' response holds only at a minimum. Moving the atoms along the vibration at 86i cm⁻¹ would lower the space group to R32. From the electrons and the real vibrations alone, the static permittivity would be 51.2 in the plane of a and b and 6253 along c, with a mean of 2119. That leaves out a polar vibration that came out imaginary or at zero, so a real crystal's value may be far higher for a field along that vibration's dipole.", "The lowest optical vibration's kinetic energy is 99% Ti, and the highest one's 100% O.", "By site, the lowest vibration's kinetic energy is 99% Ti2.", "The structure's symmetry forbids piezoelectricity."]}, "run_times": {"this_property": ["r²SCAN DFPT Γ-point phonons, permittivity and Born charges with their ground state (22 atoms, 50 k-points, further k-points of its own for the field's response): 53 s on 16 vCPUs (AMD EPYC)."]}}